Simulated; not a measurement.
{"formula": "Na2CdSnS4", "space_group": "I-4", "property": "effective masses", "method": {"name": "r²SCAN+rVV10 without spin–orbit coupling or phonons, as the bare bands' conductivity masses, averaged over each edge's carriers at 300 K", "program": "The DFT code and BoltzTraP2 26.3.1", "known_error": "In our tests against HSE06 with spin–orbit coupling, r²SCAN's mean masses were 8% off for the electrons of 12 semiconductors and 13% off for the holes of nine, which were mostly too light."}, "notes": ["A carrier's mass is the harmonic mean over directions.", "The distance to the next band is the least at one k-point, among the states within 0.1 eV of the edge.", "The remaining notes are on the crystal's structure and ground state.", "The gap in r²SCAN+rVV10 is typically 20 to 30% too narrow, by our tests."], "values": {"electron_mass_mₑ": 0.34, "electron_masses_by_direction_mₑ": {"in the ab plane": 0.34, "along c": 0.33}, "electron_density_of_states_mass_mₑ": 0.32, "effective_density_of_conduction_states_at_300_K_per_cm3": 4.6e+18, "conduction_bottom_at": "Γ", "distance_to_the_next_conduction_band_eV": 1.7, "hole_mass_mₑ": 0.99, "hole_masses_by_direction_mₑ": {"in the ab plane": 1.5, "along c": 0.6}, "hole_density_of_states_mass_mₑ": 0.98, "effective_density_of_valence_states_at_300_K_per_cm3": 2.4e+19, "valence_top_at": "Γ", "distance_to_the_next_valence_band_eV": 0.31}, "structure": {"cell": {"a": 6.538, "c": 9.685}, "sites": [["Na", "2a", 0, 0, 0], ["Na", "2c", 0, 0.5, 0.25], ["Cd", "2b", 0, 0, 0.5], ["Sn", "2d", 0, 0.5, 0.75], ["S", "8g", 0.2122, 0.2657, 0.6243]], "relaxed_in": "r²SCAN+rVV10", "starting_structure": "a calculated one from the Materials Project"}, "ground_state": {"method": "r²SCAN+rVV10", "program": "dft", "energy_above_hull_meV_per_atom": 49, "magnetic_order": "none"}, "notes_on_the_results": {"notes": ["The remaining notes are on the crystal's structure and ground state.", "The crystal's relaxation began in space group C2 with 8 atoms in the primitive cell, and ended within 0.03 Å of the higher symmetry of space group I-4."]}, "run_times": {"this_property": ["r²SCAN+rVV10 single point with band energies, 2 runs (8 atoms, 48 k-points): 17 s (bands at 52 k-points) and 18 s (bands at 75 k-points) on 4 vCPUs (AMD EPYC).", "r²SCAN+rVV10 single point with band energies, 4 runs (8 atoms, 48 k-points): from 10 s (bands at 320 k-points) to 20 s (bands at 261 k-points) on 16 vCPUs (AMD EPYC), summing to 56 s.", "BoltzTraP2, band interpolation and Boltzmann transport (8 atoms, 4 bands, 648 irreducible k-points): 34 s on 4 vCPUs (AMD EPYC).", "Together these used 20 vCPU-minutes."]}}